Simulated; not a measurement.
{"material": "amorphous Bi₆₈Nb₂₀Ti₁₂ oxide", "nominal_atomic_percent": {"Bi": 24.64, "Nb": 7.25, "O": 63.77, "Ti": 4.35}, "how_its_cells_were_made": "The learned potential PET-MAD-S 1.6 cooled 6 melts of about 100 atoms (starting temperature 3400 to 4200 K) at 75 to 92 K/ps, with its pressure corrected to DFT's, to 45% of their starting temperature, and then to 300 K in a few ps. VASP, in r²SCAN+rVV10 without spin, then relaxed each glass's atoms and volume at 0 K. Springs kept the hot anions from pairing. So fast a quench leaves more disorder than a real glass has, and the composition may really crystallise or unmix.", "cell": "Number 5 of 5. One cell's values scatter about the glass's.", "atoms_in_the_cell": {"Bi": 24, "Nb": 8, "O": 64, "Ti": 4}, "structure": {"method": "A learned potential's quench, last relaxed in r²SCAN+rVV10 by our DFT code.", "cubic_cell_side_angstrom": 11.654, "positions_angstrom": {"Bi": [[8.05, 10.49, 2.87], [4.6, 0.05, 2.45], [7.18, 7.01, 9.16], [10.28, 1.83, 2.64], [2.42, 3.1, 2.38], [3.28, 0.75, 11.03], [10.15, 7.93, 0.11], [9.63, 8.38, 5.18], [4.1, 0.1, 7.6], [11.26, 6.63, 8.49], [11.12, 4.98, 3.63], [7.01, 3.17, 3.46], [5.0, 8.92, 11.59], [4.87, 5.99, 6.56], [9.32, 2.57, 8.2], [4.78, 8.54, 3.61], [2.08, 4.17, 7.61], [6.91, 1.92, 0.14], [0.86, 10.22, 1.57], [1.74, 7.71, 5.77], [0.78, 5.38, 11.52], [1.94, 0.33, 4.53], [4.28, 5.1, 10.52], [8.04, 6.39, 2.64]], "Nb": [[0.51, 0.54, 7.87], [8.78, 4.87, 11.39], [4.28, 2.54, 5.28], [7.36, 0.51, 5.97], [8.08, 5.47, 6.24], [6.18, 9.07, 6.7], [1.58, 9.13, 9.67], [9.33, 10.04, 8.44]], "O": [[8.96, 3.89, 6.6], [8.12, 6.65, 0.44], [10.36, 10.24, 1.21], [7.7, 3.88, 1.02], [11.34, 0.93, 0.17], [7.03, 10.49, 4.79], [1.56, 3.29, 11.57], [2.36, 2.52, 4.53], [3.77, 10.74, 0.6], [10.14, 10.31, 4.26], [7.06, 7.73, 5.77], [6.55, 5.48, 7.74], [8.76, 0.96, 4.74], [1.55, 5.43, 2.32], [3.22, 8.81, 10.32], [0.89, 5.04, 9.39], [1.62, 10.9, 8.83], [1.13, 8.11, 1.55], [4.59, 2.09, 7.17], [8.97, 10.92, 6.74], [3.42, 10.08, 3.33], [9.37, 9.48, 10.46], [1.89, 1.24, 6.94], [10.31, 3.6, 11.24], [5.44, 6.76, 10.62], [7.79, 4.42, 9.99], [10.63, 1.5, 6.95], [8.88, 6.57, 7.53], [11.57, 7.65, 4.77], [0.07, 10.91, 6.48], [9.11, 6.09, 4.69], [4.7, 0.32, 9.63], [11.42, 1.07, 4.26], [9.5, 3.49, 3.61], [1.24, 5.77, 6.52], [8.66, 8.35, 3.08], [4.8, 3.17, 3.53], [0.29, 7.73, 10.31], [3.67, 4.25, 6.0], [2.97, 7.23, 3.77], [4.71, 1.75, 0.56], [2.38, 0.87, 2.38], [3.66, 5.35, 8.48], [6.33, 1.9, 5.13], [7.62, 9.24, 8.33], [4.03, 0.63, 5.01], [10.51, 8.82, 7.92], [6.08, 9.88, 2.05], [2.79, 6.04, 0.05], [6.1, 11.07, 7.07], [4.17, 7.81, 1.51], [7.72, 1.46, 7.57], [9.9, 6.23, 10.35], [6.47, 5.0, 5.25], [0.4, 2.01, 9.22], [0.23, 3.18, 2.4], [10.01, 5.81, 2.0], [0.73, 10.16, 11.15], [7.09, 1.39, 2.17], [4.53, 9.07, 5.87], [1.46, 8.15, 8.06], [8.55, 0.36, 11.58], [10.3, 11.55, 9.27], [5.49, 7.94, 8.06]], "Ti": [[0.07, 2.43, 10.95], [10.36, 0.04, 5.43], [10.06, 11.2, 11.25], [2.46, 6.98, 2.0]]}}, "density": {"method": "The volume that VASP's r²SCAN+rVV10 gave after the learned potential's quench.", "known_error": "It was 4% from the measured density (root mean square) in 45 oxide glasses and dense films.", "g_per_cm3": 7.32}, "thermal_conductivity": {"method": "Calculated by the harmonic theory of Allen and Feldman, in r²SCAN+rVV10 without spin, by our plane-wave PAW DFT code. That relaxed the cell's atoms again at its volume, to 0.003 eV/Å, and found its force constants by perturbation theory, at 500 eV and Γ. They were interpolated to 4×4×4 wavevectors, with the long-ranged forces of the Born charges. A mode's diffusivity sums its couplings to the others by the heat flux, and we gave that sum's delta function a Gaussian's standard deviation of 0.89 meV, which is four spacings of the lower half of the modes. The modes have Bose–Einstein statistics, and the structure is frozen at every temperature. Anharmonicity, the long free paths of sound waves, any electrons' heat and a film's interfaces are left out.", "known_error": "It usually reads low, and it failed its check on films. For about 55 bulk oxide glasses at room temperature, it gave a median 0.8 of the measured value, and 0.65 to 1.1 for eight in ten. About a quarter of those were measured as diffusivities, which we multiplied by our own heat capacities. For 19 oxide and nitride films the median was 0.8 too, but that range was 0.5 to 1.6, and it predicted the changes between one laboratory's films no better than assuming none. In–Zn and In–Ga–Zn oxides read 0.45 to 0.75, and no oxide of Hf or Zr could be checked. Other temperatures are nearly unchecked, and the cold values can be much lower still, as Si₃N₄'s was at 100 K.", "at_300_k_w_per_m_k": 0.553, "along_x_y_and_z_at_300_k_w_per_m_k": [0.542, 0.596, 0.522], "by_temperature_w_per_m_k": {"100 K": 0.285, "150 K": 0.386, "200 K": 0.461, "250 K": 0.515, "300 K": 0.553, "400 K": 0.601, "500 K": 0.627, "600 K": 0.643}}, "dielectric_response": {"method": "Perturbation theory in r²SCAN+rVV10 by our DFT code, on a shifted 2×2×2 mesh, with the ions' part from the harmonic modes at Γ. One soft mode can dominate that part in a cell.", "known_error": "These weren't themselves checked against measurements. In 356 oxide cells both constants were a median 2% above those of a method in VASP, whose static constant erred by about 25% against measured oxides. That one was 1.6 to 1.8 times too high for five of nine films with much La or Zr, and only 0.4 to 0.6 of the four highest measured constants, those of Nb₂O₅, SrTa₂O₆, LaLuO₃ and a bismuth borate.", "electronic_dielectric_constant": 5.14, "static_dielectric_constant": 29.7, "mean_born_charges_e": {"Bi": 4.16, "Nb": 5.96, "O": -2.61, "Ti": 4.93}}, "notes_on_the_results": {"remarks": ["One melt gave no relaxation. The relaxation stalled."]}, "run_times": ["r²SCAN+rVV10 relaxation, perturbation theory with a field and Allen–Feldman sums in our DFT code (100 atoms): 828 s on 16 vCPUs (AMD EPYC)."]}